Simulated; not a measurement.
{"material": "amorphous Si₆₃Al₂₁P₁₆ oxide", "family": "silicate glasses and oxynitrides", "design": {"base": "Si", "second": "P", "second_percent": 16, "third": "Al", "third_percent": 21, "fourth": null, "fourth_percent": 0, "nitrogen": 0}, "nominal_atomic_percent": {"Al": 7.06, "O": 66.39, "P": 5.38, "Si": 21.18}, "method": "The learned potential PET-MAD-S 1.6 cooled 6 melts of about 98 atoms (starting temperature 3900 to 4500 K) at 87 to 99 K/ps, with its pressure corrected to DFT's, to 45% of their starting temperature, and then to 300 K in a few ps. r²SCAN+rVV10 then relaxed each glass's atoms and volume at 0 K. Springs kept the hot anions from pairing. So fast a quench leaves more disorder than a real glass has, and the composition may really crystallise or unmix. VASP then calculated the cells in r²SCAN+rVV10 at one k-point, without spin. A cell counts as relaxed if no force is over 0.15 eV/Å. A learned potential proposes how the ions follow a strain or a field, and directions in which it slides are pinned. That can leave one cell's modulus a fifth too high. The moduli are Voigt's averages, an upper bound. Neighbours are counted within 1.32 times the cation's usual distance to its three nearest anions, and their means are over the cations. The mean bond length averages each kind of bond's median. The formation energy is from the elements' crystals and molecules, whose runs had their own cutoff and k-meshes, with no correction. The electrons' responses are plain r²SCAN's. The spectrum is of independent electrons on a finer mesh, with the empty bands raised by HSE06's shift. Tauc's line is fitted where α is 30,000 to 200,000 per cm, and no gap is given where it ends well below the cells' lowest transitions. The index is at 633 nm, from ε∞ in a finite field, with that spectrum's dispersion.", "check_against_measurements": {"summary": "Against measurements on dense films and bulk glasses of oxides and oxynitrides, this method's mean error, and its root-mean-square error in a change, were: density 1% low and 5% (45 cases); Young's modulus 18% low and 21% (29 cases); index 1% high and 3% (34 cases); dielectric constant κ 3% low and 37% (76 cases); Tauc gap 13% low and 23% (31 cases, and 1 with no value). Over amorphous materials of all sorts, they were 1% high and 2% for 50 bond lengths, and 1% high and 13% for 53 coordination numbers. No formation energy or thermal conductivity was compared.", "properties": {"density": {"bar": "met", "least_change_taken_as_resolved": "12%"}, "Young's modulus": {"bar": "missed, with an error in a change of 21% (23% among films), against a bar of 11% and 64% for predicting no change", "least_change_taken_as_resolved": "26%"}, "refractive index": {"bar": "missed, with an error in a change of 4.1% among films, against a bar of 3.5% and 19% for predicting no change", "least_change_taken_as_resolved": "7%"}, "dielectric constant κ": {"bar": "missed, with an error in a change of 37% (45% among films), against a bar of 15% and 90% for predicting no change", "least_change_taken_as_resolved": "57%"}, "Tauc gap": {"bar": "missed, with an error in a change of 23%, against a bar of 9% and 39% for predicting no change", "least_change_taken_as_resolved": "26%"}, "mean bond length": {"bar": "missed, with an error in a change of 2.7% among films, against a bar of 2% and 22% for predicting no change", "least_change_taken_as_resolved": "4%"}, "mean coordination number": {"bar": "missed, with an error in a change of 13% (15% among films), against a bar of 10% and 69% for predicting no change", "least_change_taken_as_resolved": "17%"}}}, "density_g_per_cm3": {"mean": 2.292, "standard_error": 0.03, "cells": 6}, "youngs_modulus_gpa": {"mean": 62.008, "standard_error": 3.432, "cells": 6}, "refractive_index": {"mean": 1.473, "standard_error": 0.006, "cells": 4}, "static_dielectric_constant": {"mean": 4.03, "standard_error": 0.062, "cells": 4}, "tauc_gap_ev": {"mean": 7.208, "standard_error": 0.105, "cells": 4}, "mean_coordination": {"mean": 4.02, "standard_error": 0.01, "cells": 6}, "mean_bond_length_angstrom": {"mean": 1.633, "standard_error": 0.002, "cells": 6}, "formation_energy_ev_per_atom": {"mean": -2.887, "standard_error": 0.013, "cells": 6}, "reuss_lower_bound_on_youngs_modulus_gpa": 51.838, "neighbours": {"Al": {"O": {"number": 4.098, "median_distance_angstrom": 1.745}}, "O": {"Al": {"number": 0.432, "median_distance_angstrom": 1.745}, "P": {"number": 0.319, "median_distance_angstrom": 1.531}, "Si": {"number": 1.285, "median_distance_angstrom": 1.62}}, "P": {"O": {"number": 4.0, "median_distance_angstrom": 1.531}}, "Si": {"O": {"number": 4.0, "median_distance_angstrom": 1.62}}}, "spectrum": {"note": "Near and below the gap it includes the defect states that so fast a quench leaves.", "photon_energy_ev": [6.2, 6.7, 7.2, 7.7, 8.2, 8.7, 9.2, 9.7, 10.2], "epsilon_2": [0.002, 0.008, 0.022, 0.066, 0.15, 0.252, 0.423, 0.68, 0.963]}, "notes_on_the_results": {"remarks": ["HSE06's highest filled and lowest empty levels at Γ, which may be a defect's, lie 5.72, 5.97, 6.20, 5.72 eV apart in the cells. It puts the six levels on each side of the gap 1.13 eV further apart, on average, than r²SCAN does.", "Tauc's line is fitted to the cells' mean r²SCAN spectrum of independent electrons, raised by that much, where α is 30,000 to 200,000 cm⁻¹. α first reaches 10,000 cm⁻¹ at 7.50 eV and 100,000 cm⁻¹ at 9.10 eV.", "The cells' own indices are 1.456, 1.472, 1.487, 1.475, and those cells' mean density is 2.266 g/cm³."]}, "run_times": ["melt and quench on the learned potential PET-MAD-S 1.6 (with VASP's single points, to correct its pressure), 6 runs (96 to 98 atoms): 5,807 to 12,824 s each on 4 vCPUs (AMD EPYC).", "r²SCAN+rVV10 relaxation in VASP, 6 runs (96 to 98 atoms): 258 to 2,753 s each on 16 vCPUs (AMD EPYC, Intel Xeon).", "r²SCAN response to a field in VASP, 4 runs (96 to 98 atoms): 1,095 to 1,918 s each on 16 vCPUs (AMD EPYC, Intel Xeon).", "r²SCAN+rVV10 force constants in VASP, 4 runs (96 to 98 atoms): 519 to 702 s each on 16 vCPUs (AMD EPYC).", "r²SCAN+rVV10 elastic constants in VASP, 6 runs (96 to 98 atoms): 699 to 1,317 s each on 16 vCPUs (AMD EPYC, Intel Xeon).", "HSE06 levels in VASP, 4 runs (96 to 98 atoms): 149 to 247 s each on 16 vCPUs (AMD EPYC, Intel Xeon).", "r²SCAN optical spectrum in VASP, 4 runs (96 to 98 atoms): 398 to 688 s each on 16 vCPUs (AMD EPYC, Intel Xeon).", "r²SCAN response to a field in VASP (again, by damped steps, as the Born charges had missed their sum rule) (98 atoms): 3,136 s on 16 vCPUs (AMD EPYC)."]}